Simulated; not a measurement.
{"formula": "Sm2Ru3Ge5", "space_group": "Ibam", "property": "plasma frequency and Fermi velocity", "method": {"name": "r²SCAN", "program": "Our DFT code and BoltzTraP2 26.3.1", "known_error": "In our tests on 28 metals, its plasma frequencies missed the measured ones by 13% in the median and were mostly too high, most of all in the magnets Fe and FeSn, at 1.7 and 2.6 times the measured."}, "notes": ["BoltzTraP2 interpolated the bands from 14478 irreducible k-points. The sums over the Fermi surface are at 300 K, without spin–orbit coupling. The plasma frequency is Drude's, unscreened. All electrons are taken to have one mean free path λ, which isn't calculated. Correlations that make electrons heavier are left out.", "The remaining notes are on the crystal's structure and ground state.", "Sm is calculated as trivalent, with its 4f electrons held in the core, so their moment and levels are left out. Its PAW file is pslibrary's, regenerated with an added f projector that was set by agreement with VASP."], "caution": "Some of these results are doubtful; see the notes after them.", "values": {"plasma_frequency_eV": 1.44, "rms_fermi_velocity_1e5_m_per_s": 3.39, "resistivity_times_mean_free_path_1e-16_ohm_m2": 88.1, "lowest_plasma_frequency_eV": 0.86, "highest_plasma_frequency_eV": 1.89, "resistivity_times_mean_free_path_along_best_axis_1e-16_ohm_m2": 56.6, "resistivity_times_mean_free_path_along_worst_axis_1e-16_ohm_m2": 189}, "structure": {"cell": {"a": 9.889, "b": 12.436, "c": 5.812}, "sites": [["Sm", "8j", 0.2314, 0.3629, 0], ["Ru", "4a", 0, 0, 0.25], ["Ru", "8j", 0.093, 0.6462, 0], ["Ge", "4b", 0.5, 0, 0.25], ["Ge", "8g", 0, 0.2093, 0.25], ["Ge", "8j", 0.1719, 0.0904, 0]], "relaxed_in": "r²SCAN", "starting_structure": "a calculated one from the Materials Project"}, "ground_state": {"method": "r²SCAN", "program": "our DFT code", "energy_above_hull_meV_per_atom": 0, "magnetic_order_without_4f_moments": "none"}, "notes_on_the_results": {"notes": ["The plasma frequency is 1.89 eV along c, 1.37 along a and 0.86 along b, with a root mean square of 1.44. On their own k-mesh, these sums have 0.12 states per eV and atom at the Fermi level.", "The resistivity times λ is 56.6 × 10⁻¹⁶ Ω m² along c, 90.3 along a and 189 along b, with a harmonic mean of 88.1.", "In this method it has few carriers, whose number rests on a slight overlap of the bands, so these figures are only rough.", "The remaining notes are on the crystal's structure and ground state.", "Learned potentials relaxed some other structures of this formula and put them higher, and DFT didn't calculate them, so one may still be lower."]}, "run_times": {"this_property": ["Our DFT code, r²SCAN single point with band energies, 33 runs (20 atoms, 144 k-points): from 19 s (bands at 51 k-points) to 2.9 min (bands at 965 k-points) on 16 vCPUs (AMD EPYC), summing to 65 min.", "BoltzTraP2, band interpolation and Boltzmann transport, 5 runs (20 atoms): from 2 s (7 bands, 51 irreducible k-points) to 20 s (8 bands, 1,926 irreducible k-points) on 4 vCPUs (AMD EPYC), summing to 33 s.", "BoltzTraP2, band interpolation and Boltzmann transport, 2 runs (20 atoms, 8 bands): 94 s (5,067 irreducible k-points) and 13 min (14,478 irreducible k-points) on 32 vCPUs.", "Together these used 25 vCPU-hours."]}}